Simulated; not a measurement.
{"material": "amorphous SiO₂/largely crystalline HfO₂ with an oxide layer of Sn, at 3.6×10¹⁴ cations/cm²", "family": "thinner and thicker dipole layers between amorphous silica and largely crystalline hafnia", "design": {"dopant": "Sn", "codopant": null, "share": 50, "cations": 4}, "added_cations_1e14_per_cm2": {"Sn": 3.63}, "method": "Learned potentials made this structure. NEP89 quenched the two films, and PET-MAD relaxed them, and then, with every mass set to 25 u, melted the middle of the stack at 5000 K, held it at 3200 K for 4.5 ps, cooled it to 1400 K in 9 ps and then to 100 K, and relaxed it. r²SCAN at 500 eV (PAW, Γ point, dipole correction) then relaxed it for up to 12 steps, towards 0.12 eV/Å. Atoms tagged 0 stayed where the potentials put them, and those tagged 2 moved as one body. The undoped stacks' and crystalline oxides' values were calculated beforehand in the DFT code, with the same PAW files. A threshold shift is the vacuum step of a blank, which is the same stack with a layer of HfO₂, less this stack's. The blank's layer has as many cations as this one. What HSE06 adds to the blank is taken from a blank with eight. No cell was tested for whether bonds still join the silica to the hafnia.", "check_against_measurements": "At this dose the method failed its check. With La, Al and Y, mean shifts from the blank were 0.165 V off, where predicting no shift gives 0.166, though the three came out in the measured order. From the stack with no layer, which wasn't the check's zero, they were 0.05 V off. The measured values were interpolated or scaled from other doses, and the other elements and quantities are unchecked at this one. No measured shift was compared for Sn.", "limits": "There is no silicon channel, gate metal or fixed charge, and the layer was put at the interface by hand. The potentials have no explicit long-range electrostatics. PET-MAD's energies favour large dipoles more than r²SCAN's do, so it probably exaggerates differences between layers. The slab's free faces can set its gap. The melt's height is fixed by an assumed volume for each oxide, which the added thickness mostly repeats.", "note": "This is one small glass. Its step scatters from glass to glass by 0.6 to 1.2 V, depending on the layer, so only the mean of many is a prediction. A state's shares are as the DFT code divides it among the atoms, and another division would give other shares.", "zero_of_the_shifts": "The blank only adds HfO₂ to HfO₂, which should shift nothing, yet its vacuum step lies 0.21 ± 0.05 V from that of the stack with no layer, for an unknown cause. So the zero of these shifts is unsure by about that much, and those from the blank were mostly more negative than the measured ones. This layer's mean shift is negative from the blank and positive from the stack with no layer, so the calculation doesn't show which way it moves a threshold.", "threshold_shift_of_all_cells_V": {"mean": -0.082, "standard_error": 0.066, "cells": 118, "mean_from_the_stack_with_no_layer": 0.111}, "r2SCAN": {"vacuum_step_hafnia_less_silica_eV": -1.424, "slab_gap_eV": 2.272, "highest_filled_state_shares": {"O": 0.95, "Si": 0.0, "Hf": 0.0, "Sn": 0.04}, "lowest_empty_state_shares": {"O": 0.59, "Si": 0.01, "Hf": 0.08, "Sn": 0.32}, "threshold_shift_V": -0.244, "largest_force_left_eV_per_angstrom": 0.073, "dopants": {"Sn": {"effective_coordination_number": 4.6, "oxygen_bond_angstrom": 2.029, "share_of_its_oxygens_on_Si": 0.0, "share_of_its_oxygens_on_Hf": 0.88}}, "Si_O_Si_bridges": 47, "oxygens_on_one_Si": 2, "O_O_bonds": 0}, "structure_from_the_learned_potentials": {"cell_angstrom": [10.5, 10.5, 28.0], "elements": "O O O Si O O Si O O Si Si Si O O Si Si O Si O Si O Si Si Si O O Si O Si O O O Si Si O O Si O O Si O O Si O O O O O O O O O O Si O Si Si O O Si O O O O O O O O Si O O O O O O O Hf Hf Hf Hf Hf Hf O Hf O Hf O O O O Hf O Hf O O O Hf O O Hf O O O O O O Hf Hf O O O O Hf Hf O O O O O O O O O O Hf O O O O O Hf Hf Hf Hf O Hf O Hf O O O O O Hf Sn Sn O Sn O O O O O O O Sn", "tags": "100100001000001110111101111100100010100001000010111100110001100001110101211222212111111212221122221122111111212121212111212221212211222212121221111111111111", "positions_angstrom": [[0.512, 7.828, 12.157], [1.394, 6.51, 7.51], [8.62, 4.161, 5.253], [0.347, 6.58, 11.127], [8.257, 10.079, 8.793], [5.277, 7.773, 5.725], [3.845, 8.242, 6.293], [9.301, 0.424, 6.691], [4.948, 8.368, 10.238], [4.896, 7.31, 9.003], [1.675, 0.043, 8.879], [8.517, 4.153, 8.381], [9.757, 8.275, 7.424], [2.667, 0.768, 7.842], [8.28, 9.958, 10.461], [6.947, 2.272, 11.171], [5.576, 2.37, 12.081], [6.628, 7.547, 6.579], [3.723, 4.242, 11.623], [2.56, 0.176, 11.932], [4.017, 2.179, 9.973], [7.197, 7.554, 12.11], [4.367, 3.67, 6.296], [4.472, 8.283, 11.793], [9.699, 9.905, 11.264], [9.714, 5.557, 11.708], [8.268, 4.971, 11.277], [1.286, 10.29, 12.808], [2.022, 5.938, 6.128], [6.277, 7.185, 8.146], [7.554, 8.555, 10.874], [3.202, 4.806, 6.161], [3.911, 0.792, 6.831], [8.727, 9.536, 7.342], [6.504, 2.634, 9.636], [3.847, 7.892, 7.897], [10.474, 9.326, 12.611], [3.892, 2.138, 5.873], [4.679, 3.568, 7.885], [0.535, 7.675, 8.231], [0.061, 2.708, 6.422], [7.95, 3.431, 11.718], [7.195, 4.681, 5.923], [7.486, 8.92, 6.511], [1.434, 8.998, 8.475], [0.747, 5.16, 5.411], [8.264, 7.56, 13.255], [3.81, 9.864, 6.05], [10.46, 7.147, 9.654], [7.512, 0.76, 11.1], [5.771, 8.09, 12.762], [3.021, 1.709, 12.319], [7.202, 4.192, 7.461], [10.064, 4.243, 6.073], [7.052, 6.0, 11.639], [3.314, 5.692, 11.025], [5.148, 2.332, 8.814], [7.341, 6.294, 5.862], [0.371, 0.977, 8.677], [4.072, 2.674, 11.513], [2.219, 0.077, 10.373], [2.702, 7.331, 5.538], [9.688, 4.899, 7.524], [8.979, 2.593, 8.498], [5.714, 4.137, 5.445], [4.208, 5.972, 9.667], [3.242, 1.032, 15.255], [8.275, 4.985, 9.68], [9.943, 1.676, 7.546], [3.61, 6.941, 12.018], [5.21, 1.019, 7.827], [3.77, 9.647, 12.258], [10.147, 0.904, 22.747], [3.158, 9.71, 19.084], [10.202, 4.465, 19.086], [1.398, 3.297, 20.731], [3.15, 4.714, 21.212], [1.398, 2.052, 22.319], [8.404, 7.296, 22.322], [10.254, 5.728, 17.362], [6.65, 4.715, 21.212], [8.487, 3.039, 18.585], [6.802, 1.846, 18.614], [8.454, 8.453, 18.67], [1.324, 1.754, 16.861], [3.043, 0.39, 17.277], [3.315, 3.622, 14.764], [8.409, 8.546, 20.74], [8.652, 1.628, 16.944], [1.4, 5.825, 20.932], [10.151, 9.96, 21.225], [1.401, 8.546, 20.739], [1.462, 3.14, 18.587], [10.128, 7.197, 18.793], [10.154, 8.593, 22.701], [3.149, 8.595, 22.695], [8.399, 2.049, 22.317], [3.147, 3.347, 22.687], [5.152, 3.979, 16.849], [6.744, 5.467, 17.14], [10.148, 3.345, 22.692], [4.898, 0.576, 20.928], [10.161, 9.732, 19.122], [3.626, 6.654, 15.392], [6.589, 9.489, 18.89], [3.059, 7.159, 18.87], [4.74, 8.345, 18.672], [3.086, 5.837, 17.205], [4.901, 5.829, 20.924], [0.042, 2.642, 14.134], [6.647, 3.346, 22.683], [3.105, 1.894, 18.708], [3.147, 9.963, 21.221], [6.918, 0.564, 16.822], [3.154, 6.152, 22.74], [6.596, 4.363, 19.047], [8.401, 0.573, 20.933], [3.244, 4.43, 18.959], [10.253, 1.956, 18.889], [5.063, 6.69, 17.544], [3.149, 0.906, 22.743], [7.492, 6.854, 18.298], [1.397, 0.574, 20.934], [4.896, 3.302, 20.728], [6.649, 9.964, 21.22], [6.537, 1.693, 15.195], [6.651, 6.152, 22.74], [1.423, 6.94, 17.058], [8.405, 3.297, 20.731], [8.402, 5.826, 20.928], [8.443, 8.257, 15.077], [4.999, 2.918, 18.645], [4.898, 2.052, 22.313], [4.902, 7.299, 22.318], [10.15, 6.15, 22.744], [10.151, 4.712, 21.217], [6.603, 9.277, 15.551], [1.401, 7.297, 22.323], [1.414, 4.458, 17.032], [6.652, 8.594, 22.692], [4.266, 9.181, 16.865], [4.9, 8.551, 20.736], [6.647, 0.906, 22.741], [1.36, 8.289, 18.604], [4.785, 2.476, 15.371], [1.729, 2.37, 14.804], [1.706, 5.716, 10.879], [10.234, 0.495, 17.443], [8.509, 4.436, 17.099], [1.303, 9.724, 17.132], [9.382, 6.886, 16.041], [6.747, 6.618, 15.445], [4.939, 1.31, 17.181], [8.702, 9.589, 16.925], [9.761, 9.411, 14.054], [5.156, 7.844, 15.514]]}, "structure_after_r2SCAN": {"cell_angstrom": [10.5, 10.5, 28.0], "elements": "O O O Si O O Si O O Si Si Si O O Si Si O Si O Si O Si Si Si O O Si O Si O O O Si Si O O Si O O Si O O Si O O O O O O O O O O Si O Si Si O O Si O O O O O O O O Si O O O O O O O Hf Hf Hf Hf Hf Hf O Hf O Hf O O O O Hf O Hf O O O Hf O O Hf O O O O O O Hf Hf O O O O Hf Hf O O O O O O O O O O Hf O O O O O Hf Hf Hf Hf O Hf O Hf O O O O O Hf Sn Sn O Sn O O O O O O O Sn", "tags": "100100001000001110111101111100100010100001000010111100110001100001110101211222212111111212221122221122111111212121212111212221212211222212121221111111111111", "positions_angstrom": [[0.651, 7.828, 12.085], [1.394, 6.51, 7.51], [8.62, 4.161, 5.253], [0.415, 6.561, 11.1], [8.257, 10.079, 8.793], [5.277, 7.773, 5.725], [3.845, 8.242, 6.293], [9.301, 0.424, 6.691], [4.99, 8.355, 10.247], [4.896, 7.31, 9.003], [1.675, 0.043, 8.879], [8.517, 4.153, 8.381], [9.757, 8.275, 7.424], [2.667, 0.768, 7.842], [8.322, 9.96, 10.441], [7.012, 2.27, 11.152], [5.656, 2.359, 12.097], [6.628, 7.547, 6.579], [3.808, 4.259, 11.628], [2.678, 0.182, 11.881], [4.053, 2.193, 9.998], [7.312, 7.579, 12.069], [4.367, 3.67, 6.296], [4.552, 8.275, 11.807], [9.768, 9.868, 11.19], [9.785, 5.541, 11.688], [8.329, 4.973, 11.274], [1.399, 10.295, 12.718], [2.022, 5.938, 6.128], [6.277, 7.185, 8.146], [7.546, 8.578, 10.817], [3.202, 4.806, 6.161], [3.911, 0.792, 6.831], [8.727, 9.536, 7.342], [6.519, 2.624, 9.632], [3.847, 7.892, 7.897], [10.606, 9.325, 12.51], [3.892, 2.138, 5.873], [4.679, 3.568, 7.885], [0.535, 7.675, 8.231], [0.061, 2.708, 6.422], [8.006, 3.433, 11.704], [7.195, 4.681, 5.923], [7.486, 8.92, 6.511], [1.434, 8.998, 8.475], [0.747, 5.16, 5.411], [8.497, 7.68, 13.073], [3.81, 9.864, 6.05], [10.473, 7.116, 9.641], [7.592, 0.769, 11.1], [5.875, 8.07, 12.791], [3.106, 1.714, 12.31], [7.202, 4.192, 7.461], [10.064, 4.243, 6.073], [7.131, 6.011, 11.672], [3.373, 5.696, 11.032], [5.148, 2.332, 8.814], [7.341, 6.294, 5.862], [0.371, 0.977, 8.677], [4.152, 2.698, 11.53], [2.321, 0.072, 10.331], [2.702, 7.331, 5.538], [9.688, 4.899, 7.524], [8.979, 2.593, 8.498], [5.714, 4.137, 5.445], [4.244, 5.966, 9.665], [3.819, 1.018, 15.026], [8.281, 4.99, 9.68], [9.943, 1.676, 7.546], [3.686, 6.94, 12.031], [5.21, 1.019, 7.827], [3.896, 9.669, 12.238], [10.785, 0.816, 22.492], [3.79, 9.634, 18.831], [10.841, 4.381, 18.818], [2.036, 3.209, 20.476], [3.788, 4.626, 20.957], [2.036, 1.964, 22.064], [9.042, 7.208, 22.067], [10.876, 5.634, 17.078], [7.288, 4.628, 20.957], [9.113, 2.952, 18.337], [7.426, 1.763, 18.372], [9.071, 8.355, 18.444], [1.925, 1.661, 16.645], [3.645, 0.31, 17.01], [3.997, 3.58, 14.479], [9.047, 8.458, 20.485], [9.276, 1.528, 16.716], [2.038, 5.737, 20.677], [10.789, 9.873, 20.97], [2.039, 8.458, 20.484], [2.078, 3.045, 18.345], [10.743, 7.112, 18.51], [10.792, 8.505, 22.446], [3.787, 8.507, 22.44], [9.037, 1.962, 22.062], [3.786, 3.259, 22.432], [5.782, 3.85, 16.596], [7.344, 5.353, 16.888], [10.786, 3.258, 22.437], [5.537, 0.488, 20.673], [10.789, 9.645, 18.871], [4.212, 6.48, 15.163], [7.2, 9.407, 18.64], [3.681, 7.076, 18.64], [5.354, 8.268, 18.412], [3.702, 5.739, 16.994], [5.539, 5.741, 20.669], [0.627, 2.843, 14.061], [7.285, 3.258, 22.428], [3.727, 1.81, 18.449], [3.785, 9.875, 20.966], [7.531, 0.474, 16.599], [3.792, 6.064, 22.485], [7.218, 4.285, 18.79], [9.039, 0.485, 20.678], [3.872, 4.335, 18.713], [10.87, 1.858, 18.659], [5.675, 6.592, 17.313], [3.787, 0.818, 22.488], [8.116, 6.78, 17.99], [2.035, 0.486, 20.679], [5.535, 3.214, 20.474], [7.287, 9.876, 20.966], [7.156, 1.574, 14.953], [7.289, 6.064, 22.484], [2.043, 6.841, 16.822], [9.043, 3.209, 20.476], [9.04, 5.738, 20.673], [8.879, 8.127, 14.967], [5.617, 2.808, 18.393], [5.536, 1.964, 22.058], [5.54, 7.211, 22.064], [10.788, 6.063, 22.49], [10.789, 4.624, 20.962], [7.101, 9.175, 15.436], [2.039, 7.21, 22.068], [2.06, 4.337, 16.754], [7.29, 8.506, 22.437], [4.746, 9.03, 16.594], [5.538, 8.463, 20.481], [7.285, 0.818, 22.486], [1.986, 8.195, 18.348], [5.409, 2.369, 15.086], [2.324, 2.468, 14.65], [1.776, 5.709, 10.852], [10.845, 0.397, 17.2], [9.118, 4.342, 16.855], [1.904, 9.633, 16.874], [9.986, 6.745, 15.745], [7.283, 6.526, 15.2], [5.558, 1.179, 16.939], [9.28, 9.483, 16.713], [9.996, 9.445, 13.987], [5.668, 7.74, 15.243]]}, "run_times": ["melt and quench of 2 cells with the learned potential PET-MAD, 64 runs (156 atoms): 2,024 to 5,084 s each on 4 vCPUs (AMD EPYC, Intel Xeon).", "r²SCAN relaxation, 128 runs (156 atoms): 91 to 918 s each on 16 vCPUs (AMD EPYC, Intel Xeon).", "HSE06 single point, 4 runs (156 atoms): 401 to 711 s each on 16 vCPUs (AMD EPYC, Intel Xeon)."]}